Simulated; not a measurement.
{"formula": "NaFeSe2", "space_group": "C2/c", "property": "magnetic ground state among collinear orders", "method": {"name": "r²SCAN", "program": "dft", "known_error": "On insulators without a U in our tests, it told rightly whether a magnet has a net moment or is an antiferromagnet in 124 of 135, missed measured ordered moments by 0.4 μB on average, and gave an order to 9 of 22 that really have none. Its competing phases and elements may have used any of our builds. Put on one zero, their energies agreed within 0.13 meV per atom in nine of ten, but about one magnetic run in fifty ended in another state."}, "notes": ["The moments are spins alone, and a site's is that within a sphere whose radius is about 0.4 of its atom's shortest bond."], "caution": "Some of these results are doubtful; see the notes after them.", "structure": {"cell": {"a": 7.98, "b": 10.158, "c": 5.809, "beta": 123.11}, "sites": [["Na", "4e", 0, 0.128, 0.25], ["Fe", "4e", 0, 0.506, 0.25], ["Se", "8f", 0.2026, 0.373, 0.1603]], "relaxed_in": "r²SCAN", "starting_structure": "a calculated one from the Alexandria database"}, "values": {"magnetic_order": "antiferromagnetic", "kind_of_order_is_decided_in_this_method": true, "net_moment_μB_per_formula_unit": 0.0, "site_moments_μB": {"Fe": [3.37, -3.37]}, "list_of_orders": [{"order": "the ground state's order (spins opposed in all of the Fe–Fe pairs at 2.91 Å, all at 6.02 Å and none at 6.46 Å)", "energy_meV_per_magnetic_atom": -519}, {"order": "spins opposed in all of the Fe–Fe pairs at 2.91 Å, none at 6.02 Å and all at 6.46 Å", "energy_meV_per_magnetic_atom": -505}, {"order": "spins opposed in half of the Fe–Fe pairs at 2.91 Å, half at 6.02 Å and all at 6.46 Å", "energy_meV_per_magnetic_atom": -240}, {"order": "spins opposed in half of the Fe–Fe pairs at 2.91 Å, half at 6.02 Å and none at 6.46 Å", "energy_meV_per_magnetic_atom": -230}, {"order": "parallel spins", "energy_meV_per_magnetic_atom": 0}]}, "ground_state": {"method": "r²SCAN", "program": "dft", "energy_above_hull_meV_per_atom": 0}, "notes_on_the_results": {"notes": ["By their coarse meshes of k-points, the list's energies can be several meV off.", "Spins are opposed in all of the Fe–Fe pairs at 2.91 Å. The spins form alternating (001) layers, 2.4 Å apart.", "This is the lowest state found from 19 collinear starts. The list's distances and energies, per Fe, are from rougher runs with fewer k-points, on one structure close to the final one. With the two compared states relaxed and with the full k-points, this state lies 463 meV per Fe below parallel spins. The list leaves out further states, from +49 up. In the list, the state at 0 is a metal.", "Parallel spins stay a metal, where this order has a gap. They may have missed a filling of the orbitals that would give them one too, so the difference between the two may not be a coupling of the spins.", "Without a U, the gap in r²SCAN of a compound with moments on an open d shell can be several times too narrow."]}}